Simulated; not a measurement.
{"formula": "C13H16N2O5", "space_group": "P-1", "property": "orbital make-up of the electronic states", "method": {"name": "r²SCAN+rVV10, with Löwdin's projections of the states", "program": "our DFT code", "known_error": "In our tests on 61 crystals, our DFT code and VASP agreed within 0.05 eV on a centre and 1 point on a share nine times in ten, but another choice of orbitals often changes a share by 10 to 60% of itself, and typically moves a centre by 0.1 eV, or by 0.3 for an early metal's d and 0.7 for a metal's p."}, "notes": ["Our DFT code projects the states on free atoms' orbitals, made orthogonal by Löwdin's method, and our own script averages over energy, so counts and shares are approximate.", "A shell's centre is the mean energy of the middle 80% of its filled states, over all its element's atoms, and its marks are the means around their 10% and 90% points. Its count includes its share of the bonds, so a formally empty shell has one too.", "What a shell has below the lowest energy that is counted, as in the 2s bands of N, O and F, is left out, so its count can be short.", "Energies are from the valence-band top, and states are counted down to −12 eV. A shell may have gaps between its marks, so its centre is a mean and needn't be a level. Weight in a distant band can pull a mark far out, and the centre too.", "The shares of the highest filled and the lowest empty state are means over any states that are degenerate with them. Those within 0.3 eV can differ, since a flatter band nearby can outweigh that state.", "The rest of the states lies in shells that aren't named, such as most elements' outer s, or in no orbital, as between the atoms.", "The remaining notes are on the crystal's structure and ground state.", "In a crystal of molecules, the gap in r²SCAN+rVV10 was typically 35 to 45% narrower than by G₀W₀ in our tests."], "caution": "The crystal's structure or ground state is in some doubt; see the notes after the results.", "structure": {"cell": {"a": 7.09, "b": 8.675, "c": 11.165, "alpha": 82.03, "beta": 82.51, "gamma": 67.55}, "sites": [["C", "2i", 0.1494, 0.2872, 0.2804], ["C", "2i", 0.1895, 0.105, 0.3099], ["C", "2i", 0.1948, 1.0073, 0.2207], ["C", "2i", 0.2287, 0.2263, 0.708], ["C", "2i", 0.2423, 0.3233, 0.9069], ["C", "2i", 0.2289, 0.0276, 0.4288], ["C", "2i", 0.2618, 0.1744, 0.8417], ["C", "2i", 0.2634, 0.081, 0.6366], ["C", "2i", 0.238, 0.8352, 0.2427], ["C", "2i", 0.249, 0.7333, 0.145], ["C", "2i", 0.2655, 0.8563, 0.4551], ["C", "2i", 0.2695, 0.7655, 0.362], ["C", "2i", 0.2751, 0.7207, 0.9345], ["H", "2i", 0.0171, 0.3649, 0.336], ["H", "2i", 0.0738, 0.3187, 0.6967], ["H", "2i", 0.0851, 0.4147, 0.9099], ["H", "2i", 0.1195, 0.3263, 0.1857], ["H", "2i", 0.1518, 0.1181, 0.884], ["H", "2i", 0.1528, 0.6717, 0.9456], ["H", "2i", 0.1662, 0.0655, 0.1291], ["H", "2i", 0.1883, 0.2513, 0.4891], ["H", "2i", 0.2865, 0.2852, 0.9998], ["H", "2i", 0.2819, 0.3153, 0.2953], ["H", "2i", 0.2967, 0.7957, 0.5454], ["H", "2i", 0.2647, 0.808, 0.8537], ["H", "2i", 0.3306, 0.2907, 0.6662], ["H", "2i", 0.3406, 0.3876, 0.8595], ["H", "2i", 0.4125, 0.0753, 0.8505], ["H", "2i", 0.423, 0.617, 0.9308], ["O", "2i", 0.1945, 0.5391, 0.4576], ["O", "2i", 0.2505, 0.5912, 0.1621], ["O", "2i", 0.2578, 0.8148, 0.0351], ["O", "2i", 0.3186, 0.9356, 0.6806], ["O", "2i", 0.4963, 0.4905, 0.3641], ["N", "2i", 0.2278, 0.1274, 0.5159], ["N", "2i", 0.3236, 0.5838, 0.3953]], "relaxed_in": "r²SCAN+rVV10", "starting_structure": "a measured one from the Crystallography Open Database"}, "values": {"filled_shells": {"C 2p": {"electrons_per_atom": 2.7, "centre_eV": -4.75, "lower_mark_eV": -8.9, "upper_mark_eV": -1.6}, "H 1s": {"electrons_per_atom": 0.7, "centre_eV": -4.98, "lower_mark_eV": -9.8, "upper_mark_eV": -2.3}, "O 2p": {"electrons_per_atom": 4.4, "centre_eV": -3.71, "lower_mark_eV": -8.1, "upper_mark_eV": -0.9}, "N 2p": {"electrons_per_atom": 2.8, "centre_eV": -6.75, "lower_mark_eV": -10.0, "upper_mark_eV": -1.1}}, "shares_within_0.3_eV_of_the_valence_band_top_percent": {"C 2p": 55, "N 2p": 23, "O 2p": 17, "H 1s": 3, "the rest": 1}, "shares_within_0.3_eV_of_the_conduction_band_bottom_percent": {"O 2p": 52, "N 2p": 37, "C 2p": 7, "H 1s": 1, "the rest": 3}, "shares_of_the_highest_filled_state_percent": {"C 2p": 62, "N 2p": 22, "O 2p": 11, "H 1s": 3, "the rest": 1}, "shares_of_the_lowest_empty_state_percent": {"O 2p": 52, "N 2p": 38, "C 2p": 6, "H 1s": 1, "the rest": 4}}, "ground_state": {"method": "r²SCAN+rVV10", "program": "our DFT code", "energy_above_hull_meV_per_atom": 261, "magnetic_order": "none"}, "notes_on_the_results": {"notes": ["The remaining notes are on the crystal's structure and ground state.", "Its volume ends 9% smaller and its cell's a ends 7% shorter than in the measured structure from which it began. The calculation leaves out thermal and zero-point expansion."]}, "run_times": {"this_property": ["Our DFT code, r²SCAN+rVV10 single point with density of states (72 atoms, 48 k-points, 315-point k-mesh for the density of states): 1.8 min on 16 vCPUs (AMD EPYC)."]}}